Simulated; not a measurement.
{"formula": "LiCr3O8", "space_group": "C2/m", "property": "altermagnetism and spin splitting", "method": {"name": "r²SCAN+U (U = 1 eV on Cr)", "program": "dft", "known_error": "Its classing of a given order agreed with a second analysis for all 137 antiferromagnets in our tests, so it is as sure as the calculated order and structure."}, "notes": ["These values belong to the calculated collinear order, which may well not be the real one, and another order would have others.", "In the calculated order, spins are opposed in half of the Cr1–Cr1 pairs at 4.96 Å and in all at 5.45 Å. An element's sites are numbered as they come in the structure. The real crystal's pattern can be another.", "The remaining notes are on the crystal's structure and ground state.", "In our tests on oxides, the gap in r²SCAN with a U missed measured ones by 0.5 eV on average, and was about as often too wide as too narrow.", "r²SCAN+U can choose the wrong magnetic order, or give one to a crystal that really has none."], "structure": {"cell": {"a": 8.289, "b": 5.452, "c": 6.216, "beta": 91.16}, "sites": [["Li", "2a", 0, 0, 0], ["Cr", "2c", 0, 0, 0.5], ["Cr", "4i", 0.3567, 0, 0.2573], ["O", "4i", 0.2319, 0, 0.4574], ["O", "4i", 0.2575, 0, 0.0375], ["O", "8j", 0.0274, 0.2461, 0.7302]], "relaxed_in": "r²SCAN+U (U = 1 eV on Cr)", "starting_structure": "a calculated one from the Alexandria database"}, "values": {"is_altermagnet": false, "largest_spin_moment_within_a_sphere_μB": 2.33}, "ground_state": {"method": "r²SCAN+U", "program": "dft", "energy_above_hull_meV_per_atom": 0, "magnetic_order": "antiferromagnetic"}, "notes_on_the_results": {"notes": ["It isn't an altermagnet, since a translation takes one spin's atoms to the other's, which makes the two spins' bands the same at every k-point. None of the orders that were searched is one."]}}